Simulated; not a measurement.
{"formula": "KCeAuS3", "space_group": "Cmcm", "property": "relaxed structure and formation energy", "method": {"name": "r²SCAN+rVV10", "program": "dft", "known_error": "On compounds with a large volume per atom in our tests, it missed measured formation enthalpies by 0.06 eV per atom and volumes by 1.7% on average. Its competing phases and elements may have used any of our builds. Put on one zero, their energies agreed within 0.13 meV per atom in nine of ten, but about one magnetic run in fifty ended in another state."}, "notes": ["The values with spin–orbit coupling rest on a further run, with no atom moved. All the others leave it out.", "The hull is built from a list of measured and predicted phases of these elements, in the same method. Most of those were relaxed by a learned potential and then loosely by DFT, which in a few left the potential's cell as it was.", "In our tests the cohesive energies of 22 transition metals missed by 0.4 eV per atom on average, and a compound carries its elements' errors in proportion.", "A label such as S1 counts that element's sites, in the structure's order.", "The formation energy is relative to bcc K, fcc Ce, fcc Au and orthorhombic S₈.", "Our list of phases has no other structure of this formula, so none was compared.", "r²SCAN leaves the 4f electron of trivalent Ce at the Fermi level, which can make an insulator a metal. A partly filled 4f shell has several states in r²SCAN, and a calculation can end in one that is up to 0.1 eV per atom above the lowest.", "With spin–orbit coupling a gap in r²SCAN+rVV10 is usually too narrow, so it needn't be nearer the real one than the gap without."], "caution": "Some of these results are doubtful; see the notes after them.", "values": {"formation_energy_eV_per_atom": -1.462, "energy_above_hull_meV_per_atom": 17, "cohesive_energy_eV_per_atom": 4.51, "band_gap_eV": 0.97, "gap_is_direct": false, "least_direct_gap_eV": 0.99, "density_g_per_cm3": 5.33, "volume_Å3_per_atom": 24.53, "magnetic_order": "none", "formation_energy_with_spin_orbit_eV_per_atom": -1.464, "band_gap_with_spin_orbit_eV": 0.82, "least_direct_gap_with_spin_orbit_eV": 0.87, "dimensions_of_bonding": 3, "is_polar": false, "nearest_neighbours_Å": {"Au–S": 2.41, "Ce–S": 2.75, "K–S": 3.18}, "neighbours": {"K": "8 S (2 at 3.18, 2 at 3.41 and 4 at 3.47 Å)", "Ce": "6 S (2 at 2.75 and 4 at 2.76 Å) and 4 Au at 3.40 Å [CeS₆ octahedron, angles 84 to 96°]", "Au": "4 S (2 at 2.41 and 2 at 2.62 Å) and 4 Ce at 3.40 Å [AuS₄ tetrahedron, angles 103 to 128°]", "S1": "2 Au at 2.62 Å, 2 Ce at 2.75 Å and 2 K at 3.18 Å", "S2": "1 Au at 2.41 Å, 2 Ce at 2.76 Å and 3 K (1 at 3.41 and 2 at 3.47 Å)"}, "shortest_distances_of_other_pairs_Å": {"K–Au": 3.5}, "lowest_mixture_of_other_formulas": [{"formula": "KCe2S6", "space_group": "Immm", "share_of_atoms": 0.462, "formation_energy_eV_per_atom": -1.72, "structure_is_by_analogy": true}, {"formula": "KCeS2", "space_group": "R-3m", "share_of_atoms": 0.256, "formation_energy_eV_per_atom": -2.144, "structure_is_from": "the Materials Project"}, {"formula": "K4Au6S5", "space_group": "P-62c", "share_of_atoms": 0.192, "formation_energy_eV_per_atom": -0.705, "structure_is_from": "the Materials Project"}, {"formula": "Au", "share_of_atoms": 0.09}], "energy_above_that_mixture_meV_per_atom": 17}, "structure": {"cell": {"a": 4.095, "b": 13.785, "c": 10.43}, "sites": [["K", "4c", 0, 0.2594, 0.25], ["Ce", "4a", 0, 0, 0], ["Au", "4c", 0, 0.5538, 0.25], ["S", "4c", 0, 0.9356, 0.25], ["S", "8f", 0, 0.3695, 0.5426]], "relaxed_in": "r²SCAN+rVV10", "before_relaxation": {"source": "a calculated one, made by putting other elements into a structure from the Materials Project or the Crystallography Open Database and relaxing it with the learned potential PET-OMat", "space_group": "Cmcm", "cell": {"a": 4.154, "b": 14.343, "c": 10.514}, "sites": [["K", "4c", 0, 0.2664, 0.25], ["Ce", "4a", 0, 0, 0], ["Au", "4c", 0, 0.5629, 0.25], ["S", "4c", 0, 0.9429, 0.25], ["S", "8f", 0, 0.3747, 0.5388]]}}, "notes_on_the_results": {"notes": ["DFT reaches this structure both by itself and after a learned potential has taken the relaxation's first steps. No distortion of lower symmetry was looked for, except any that an order of spins or orbitals brings, so the crystal may be unstable against one.", "Through its 6 S, Ce shares edges with 2 Ce and 4 Au, and corners with 2 Ce (Ce–S–Ce 142°). Through its 4 S, Au shares edges with 4 Ce, and corners with 2 Au (Au–S–Au 103°). That count leaves out K.", "No moments survive from a start with parallel spins.", "The band gap is indirect, from the zone-boundary point k = (0, 1, 0) to the zone-boundary point k = (0.5, 0.5, 0). The least direct gap lies at the zone-boundary point k = (0, 1, 0). Here k is in the reciprocal axes of the conventional cell.", "At its size, the gap in r²SCAN+rVV10 is typically 20 to 40% too narrow, by our tests, and can be under half the real one.", "Its Ce comes out tetravalent, with no moment, which is doubtful in a compound without N, O, F or Cl: in our tests Ce was trivalent in all 30 such compounds that had a gap and a measured structure, though most of their formulas ask for that. So the real crystal, if it exists, may have moments on Ce, and then a narrower gap or none, whatever the method's usual error."]}, "run_times": {"relaxation_and_ground_state": ["r²SCAN+rVV10 single point, 5 runs (12 atoms): from 12 s (144 k-points) to 24 s (48 k-points, spin-polarised) on 4 vCPUs, summing to 76 s.", "r²SCAN+rVV10 relaxation, 2 runs (12 atoms): 18 s (24 k-points, 6 steps) and 67 s (80 k-points, 7 steps) on 4 vCPUs (Intel Xeon).", "r²SCAN+rVV10 single point with band energies, 2 runs (12 atoms, 96 k-points): 21 s (bands at 19 k-points) and 34 s (bands at 100 k-points) on 4 vCPUs (Intel Xeon).", "r²SCAN+rVV10+SOC single point with band energies (12 atoms, 48 k-points, bands at 11 k-points): 25 s on 4 vCPUs (Intel Xeon 6975P-C).", "r²SCAN+rVV10+SOC single point with band energies (12 atoms, 48 k-points, with a search for the band edges over many further k-points): 8 s on 16 vCPUs (AMD EPYC).", "Together these used 18 vCPU-minutes."]}}